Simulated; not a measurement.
{"formula": "Sr3Fe2O8", "space_group": "R-3m", "property": "effective masses", "method": {"name": "r²SCAN+U without spin–orbit coupling or phonons, as the bare bands' conductivity masses, averaged over each edge's carriers at 300 K", "program": "The DFT code and BoltzTraP2 26.3.1"}, "notes": ["A carrier's mass is the harmonic mean over directions.", "The distance to the next band is the least at one k-point, among the states within 0.1 eV of the edge.", "The moments are held in their order, which a real crystal may have lost at 300 K. Another order, even of nearly the same energy, can halve or double a heavy mass.", "These masses can depend strongly on the U, and with the same U two codes differed by a quarter in one of our tests. Real carriers in such a crystal may hop as small polarons, which are left out.", "Coordinates of k are in the reciprocal axes of the conventional cell.", "The remaining notes are on the crystal's structure and ground state.", "In our tests on oxides, the gap in r²SCAN with a U missed measured ones by 0.5 eV on average, and was about as often too wide as too narrow.", "r²SCAN+U can choose the wrong magnetic order, or give one to a crystal that really has none."], "caution": "Some of these results are doubtful; see the notes after them.", "values": {"electron_mass_mₑ": 2.1, "electron_masses_by_direction_mₑ": {"in the ab plane": 1.4, "along c": 24}, "electron_density_of_states_mass_mₑ": 6.4, "effective_density_of_conduction_states_at_300_K_per_cm3": 4.1e+20, "conduction_bottom_at": "zone-boundary point k = (0, 0.5, 1)", "distance_to_the_next_conduction_band_of_its_spin_eV": 0.52, "hole_mass_mₑ": 3.1, "hole_masses_by_direction_mₑ": {"in the ab plane": 18, "along c": 1.2}, "hole_density_of_states_mass_mₑ": 9.1, "effective_density_of_valence_states_at_300_K_per_cm3": 6.9e+20, "valence_top_at": "Γ", "distance_to_the_next_valence_band_of_its_spin_eV": 0.9}, "structure": {"cell": {"a": 5.415, "c": 20.92}, "sites": [["Sr", "3a", 0, 0, 0], ["Sr", "6c", 0, 0, 0.2052], ["Fe", "6c", 0, 0, 0.4034], ["O", "6c", 0, 0, 0.3203], ["O", "18h", 0.1668, 0.8332, 0.1025]], "relaxed_in": "r²SCAN+U (U = 2.5 eV on Fe)", "starting_structure": "a calculated one from the Alexandria database"}, "ground_state": {"method": "r²SCAN+U", "program": "dft", "energy_above_hull_meV_per_atom": 156, "magnetic_order": "antiferromagnetic"}, "notes_on_the_results": {"notes": ["The gap of these bands, 0.39 eV, is well under HSE06's, 1.71, but HSE06 can overstate the gaps of such compounds, so either may be the nearer.", "The real crystal may be a metal, without these band edges."], "on_the_method": {"known_error": "We have no test on magnets or on bands as narrow as its holes', whose masses depend strongly on the functional and the U, and whose real carriers often hop as small polarons."}}, "run_times": {"this_property": ["r²SCAN+U single point with band energies, 5 runs (13 atoms, 245 k-points, spin-polarised): from 16 s (bands at 40 k-points) to 65 s (bands at 320 k-points) on 16 vCPUs (AMD EPYC), summing to 3.6 min.", "r²SCAN+U single point with band energies (13 atoms, 245 k-points, bands at 1 k-point, spin-polarised): 30 s on 4 vCPUs (AMD EPYC).", "BoltzTraP2, band interpolation and Boltzmann transport (13 atoms, 4 bands, 517 irreducible k-points): 8 s on 4 vCPUs (AMD EPYC).", "Together these used 60 vCPU-minutes."]}}